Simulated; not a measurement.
{"material": "amorphous SiO₂/largely crystalline HfO₂ with an oxide layer of 50% Ca and 50% Dy", "family": "dipole layers between amorphous silica and largely crystalline hafnia", "design": {"dopant": "Ca", "codopant": "Dy", "share": 50}, "added_cations_1e14_per_cm2": {"Ca": 3.63, "Dy": 3.63}, "method": "Learned potentials made this structure. NEP89 quenched the two films, and PET-MAD relaxed them, and then, with every mass set to 25 u, melted the middle of the stack at 5000 K, held it at 3200 K for 4.5 ps, cooled it to 1400 K in 9 ps and then to 100 K, and relaxed it. r²SCAN in our DFT code at 500 eV (PAW, Γ point, dipole correction) then relaxed it for up to 12 steps, towards 0.12 eV/Å. Atoms tagged 0 stayed where the potentials put them, and those tagged 2 moved as one body. The undoped stacks' and crystalline oxides' values were calculated beforehand in our DFT code, with the same PAW files. A threshold shift is the vacuum step of a blank, which is the same stack with a layer of HfO₂, less this stack's. The learned potential is poor for open 4f shells, so it melted Y in place of Dy, and only the DFT relaxation tells the two apart. There Dy is trivalent, with its 4f electrons held in the core, so their levels are left out of the gap.", "check_against_measurements": "This method missed its check: for six elements, differences between mean shifts were 0.32 V off, where 0.25 was allowed and predicting no change gives 0.44. That supports a large change's direction, and not its size. The other quantities are unchecked. No measured shift was compared for Ca. Measured with Dy alone, in other stacks: about −0.25 V from a 1 nm cap, of which an unknown share reached the interface (Van Elshocht et al., Journal of Vacuum Science and Technology B 27, 209, 2009).", "limits": "There is no silicon channel, gate metal or fixed charge, and the layer was put at the interface by hand. The potentials have no explicit long-range electrostatics. PET-MAD's energies favour large dipoles more than r²SCAN's do, so it probably exaggerates differences between layers. The slab's free faces can set its gap. The melt's height is fixed by an assumed volume for each oxide, which the added thickness mostly repeats.", "note": "This is one small glass. Its step scatters from glass to glass by 0.6 to 1.2 V, depending on the layer, so only the mean of many is a prediction. A state's shares are as our DFT code divides it among the atoms, and another division would give other shares.", "caution": "Some of these results are doubtful; see the notes after them.", "zero_of_the_shifts": "The blank only adds HfO₂ to HfO₂, which should shift nothing, yet its vacuum step lies 0.26 ± 0.05 V from that of the stack with no layer, for an unknown cause. So the zero of these shifts is unsure by about that much, and those from the blank were mostly more negative than the measured ones.", "threshold_shift_of_all_cells_V": {"mean": -0.68, "standard_error": 0.082, "cells": 128, "mean_from_the_stack_with_no_layer": -0.415}, "r2SCAN": {"vacuum_step_hafnia_less_silica_eV": -0.256, "slab_gap_eV": 3.487, "highest_filled_state_shares": {"Si": 0.0, "O": 0.94, "Hf": 0.01, "Ca": 0.01, "Dy": 0.03}, "lowest_empty_state_shares": {"Si": 0.07, "O": 0.43, "Hf": 0.45, "Ca": 0.04, "Dy": 0.01}, "threshold_shift_V": -1.61, "largest_force_left_eV_per_angstrom": 0.089, "dopants": {"Ca": {"effective_coordination_number": 5.08, "oxygen_bond_angstrom": 2.393, "share_of_its_oxygens_on_Si": 0.65, "share_of_its_oxygens_on_Hf": 0.5}, "Dy": {"effective_coordination_number": 5.61, "oxygen_bond_angstrom": 2.283, "share_of_its_oxygens_on_Si": 0.53, "share_of_its_oxygens_on_Hf": 0.47}}, "Si_O_Si_bridges": 39, "oxygens_on_one_Si": 18, "O_O_bonds": 0}, "structure_from_the_learned_potentials": {"cell_angstrom": [10.5, 10.5, 29.0], "elements": "Si O O O O Si O Si O O O O O O O O Si O O O O Si Si O Si Si Si Si O O O O O O O O O Si O O O Si Si O O O Si O Si Si Si Si O O Si O O O O O O O Si Si O O Si Si O Si O O O O O O O Hf O O O O O O Hf Hf Hf Hf Hf Hf Hf O O Hf Hf Hf Hf Hf Hf Hf Hf Hf Hf O O O O O Hf O O O Hf O O Hf O O O O O O O O O O O O O Hf O O Hf O O O O O Hf O O O O O O O Ca Ca Ca O Dy Ca Dy O O O O Dy Dy O O O", "tags": "000001100110010111111111100010001000000110111110011101001001010011111110221112121112121112222121111112212212211121221112221222122211222211122112111111111111111111", "positions_angstrom": [[9.438, 1.567, 7.372], [3.667, 6.087, 7.531], [10.252, 8.343, 5.751], [7.912, 2.169, 7.524], [0.241, 3.894, 8.653], [5.973, 10.001, 14.401], [2.423, 3.151, 15.912], [0.986, 3.529, 7.279], [6.335, 0.138, 7.286], [7.931, 7.966, 15.664], [5.954, 1.287, 11.486], [3.45, 8.221, 9.054], [4.907, 9.695, 5.394], [1.431, 2.281, 10.548], [9.073, 8.654, 8.25], [2.472, 4.015, 12.306], [1.021, 7.119, 11.438], [7.729, 2.888, 10.523], [5.253, 10.284, 15.788], [3.338, 1.46, 11.992], [0.656, 6.819, 12.969], [6.093, 7.419, 10.72], [8.537, 3.345, 11.857], [1.128, 5.792, 10.384], [10.291, 5.012, 9.758], [6.342, 1.71, 7.641], [2.511, 9.424, 8.464], [1.383, 8.343, 5.954], [10.157, 1.295, 16.655], [2.467, 2.821, 7.402], [5.47, 8.047, 7.334], [5.261, 2.635, 6.825], [5.342, 6.593, 11.998], [9.355, 0.16, 6.591], [1.267, 4.969, 6.605], [10.402, 2.577, 6.516], [9.43, 6.233, 8.991], [3.481, 10.419, 5.806], [10.253, 1.352, 8.766], [1.776, 10.307, 9.569], [5.39, 6.512, 9.497], [2.72, 5.62, 6.284], [3.824, 4.026, 16.038], [9.653, 4.33, 11.105], [5.766, 1.984, 9.095], [5.38, 8.826, 10.978], [2.087, 2.485, 12.045], [7.583, 8.795, 6.006], [6.082, 9.27, 6.471], [6.14, 2.579, 10.529], [4.812, 1.366, 12.601], [9.121, 7.7, 9.589], [2.229, 6.995, 5.521], [10.436, 0.325, 11.34], [9.071, 9.065, 6.662], [2.196, 9.582, 5.236], [1.065, 1.902, 13.176], [1.453, 8.596, 7.56], [3.56, 4.339, 5.618], [7.68, 7.587, 10.401], [3.37, 10.364, 7.446], [10.352, 8.007, 10.643], [4.518, 7.212, 8.343], [3.714, 2.834, 6.305], [7.589, 4.016, 12.952], [6.579, 5.824, 14.717], [10.277, 0.887, 12.895], [6.506, 7.308, 15.22], [3.778, 2.409, 18.374], [0.681, 0.929, 10.03], [5.215, 3.815, 11.006], [3.457, 1.497, 5.375], [0.315, 9.873, 21.738], [3.819, 2.099, 21.946], [1.797, 8.571, 19.96], [0.012, 6.39, 15.705], [5.628, 3.82, 19.761], [7.318, 0.627, 23.326], [1.838, 5.708, 19.198], [7.314, 9.872, 21.739], [2.177, 7.768, 16.679], [7.079, 6.312, 18.333], [2.09, 3.376, 20.19], [5.566, 7.034, 23.757], [7.581, 4.881, 19.612], [3.817, 0.625, 23.325], [5.813, 2.459, 18.013], [7.354, 10.036, 19.681], [4.185, 8.303, 12.558], [2.066, 8.464, 22.222], [9.067, 3.217, 22.242], [9.065, 4.591, 23.711], [2.068, 1.777, 23.762], [0.142, 9.714, 19.392], [5.567, 8.464, 22.222], [9.08, 2.268, 18.122], [1.616, 1.713, 17.141], [3.642, 4.412, 19.341], [5.729, 7.765, 18.347], [3.59, 9.166, 16.122], [2.643, 7.411, 18.571], [7.316, 5.883, 23.336], [3.816, 5.884, 23.336], [3.702, 4.898, 17.398], [9.066, 7.032, 23.757], [5.565, 9.838, 23.689], [9.418, 5.774, 19.198], [2.064, 4.591, 23.711], [5.567, 3.215, 22.243], [10.176, 10.207, 13.996], [7.503, 1.476, 16.958], [4.332, 6.504, 19.23], [0.316, 5.883, 23.335], [7.56, 3.666, 18.031], [3.814, 4.623, 21.757], [0.317, 0.627, 23.325], [9.057, 3.363, 20.101], [7.372, 0.231, 14.356], [0.317, 3.326, 18.01], [0.315, 4.625, 21.756], [5.566, 4.592, 23.71], [7.317, 4.625, 21.756], [5.825, 8.692, 20.139], [0.317, 2.102, 21.946], [9.069, 9.836, 23.69], [2.065, 7.033, 23.755], [10.14, 8.933, 17.55], [3.816, 7.347, 21.94], [0.315, 7.346, 21.938], [9.067, 8.462, 22.222], [9.011, 8.712, 20.152], [1.466, 0.669, 18.887], [2.068, 3.216, 22.242], [9.067, 1.776, 23.764], [7.316, 7.346, 21.939], [7.318, 2.101, 21.948], [4.842, 10.329, 13.216], [3.033, 8.468, 14.211], [0.381, 4.456, 19.662], [5.569, 1.776, 23.764], [2.067, 9.838, 23.69], [3.758, 4.961, 14.703], [5.967, 0.951, 19.322], [3.812, 9.872, 21.737], [5.256, 3.2, 16.171], [2.337, 0.151, 16.175], [3.676, 0.358, 19.638], [1.441, 4.841, 14.377], [7.167, 2.48, 14.807], [2.607, 7.584, 11.5], [8.583, 10.146, 16.217], [3.448, 5.14, 10.602], [9.168, 6.953, 17.299], [9.096, 2.049, 12.743], [5.2, 2.456, 13.681], [9.076, 0.664, 19.282], [5.31, 7.59, 16.318], [0.788, 8.158, 14.79], [5.466, 4.665, 13.266], [5.966, 8.371, 13.993], [3.98, 9.01, 18.156], [7.26, 9.126, 17.924]]}, "structure_after_r2SCAN": {"cell_angstrom": [10.5, 10.5, 29.0], "elements": "Si O O O O Si O Si O O O O O O O O Si O O O O Si Si O Si Si Si Si O O O O O O O O O Si O O O Si Si O O O Si O Si Si Si Si O O Si O O O O O O O Si Si O O Si Si O Si O O O O O O O Hf O O O O O O Hf Hf Hf Hf Hf Hf Hf O O Hf Hf Hf Hf Hf Hf Hf Hf Hf Hf O O O O O Hf O O O Hf O O Hf O O O O O O O O O O O O O Hf O O Hf O O O O O Hf O O O O O O O Ca Ca Ca O Dy Ca Dy O O O O Dy Dy O O O", "tags": "000001100110010111111111100010001000000110111110011101001001010011111110221112121112121112222121111112212212211121221112221222122211222211122112111111111111111111", "positions_angstrom": [[9.438, 1.567, 7.372], [3.667, 6.087, 7.531], [10.252, 8.343, 5.751], [7.912, 2.169, 7.524], [0.241, 3.894, 8.653], [6.108, 10.112, 14.236], [2.592, 3.32, 15.759], [0.986, 3.529, 7.279], [6.335, 0.138, 7.286], [8.106, 8.126, 15.474], [6.088, 1.406, 11.493], [3.45, 8.221, 9.054], [4.907, 9.695, 5.394], [1.416, 2.292, 10.524], [9.073, 8.654, 8.25], [2.463, 4.05, 12.261], [1.065, 7.162, 11.412], [7.838, 2.954, 10.464], [5.45, 10.405, 15.653], [3.447, 1.568, 11.817], [0.732, 6.887, 12.953], [6.114, 7.469, 10.676], [8.637, 3.395, 11.813], [1.18, 5.844, 10.337], [10.34, 5.047, 9.741], [6.342, 1.71, 7.641], [2.511, 9.424, 8.464], [1.383, 8.343, 5.954], [10.313, 1.483, 16.439], [2.467, 2.821, 7.402], [5.47, 8.047, 7.334], [5.261, 2.635, 6.825], [5.355, 6.673, 11.954], [9.355, 0.16, 6.591], [1.267, 4.969, 6.605], [10.402, 2.577, 6.516], [9.43, 6.233, 8.991], [3.481, 10.419, 5.806], [10.253, 1.352, 8.766], [1.782, 10.31, 9.568], [5.418, 6.526, 9.475], [2.72, 5.62, 6.284], [3.962, 4.236, 15.913], [9.742, 4.403, 11.115], [5.803, 2.02, 9.1], [5.412, 8.89, 10.868], [2.139, 2.511, 11.986], [7.583, 8.795, 6.006], [6.082, 9.27, 6.471], [6.24, 2.669, 10.496], [4.874, 1.479, 12.533], [9.141, 7.705, 9.585], [2.229, 6.995, 5.521], [10.441, 0.317, 11.329], [9.071, 9.065, 6.662], [2.196, 9.582, 5.236], [1.208, 1.823, 13.135], [1.453, 8.596, 7.56], [3.56, 4.339, 5.618], [7.704, 7.601, 10.389], [3.37, 10.364, 7.446], [10.372, 8.025, 10.624], [4.518, 7.212, 8.343], [3.714, 2.834, 6.305], [7.662, 4.053, 12.885], [6.755, 5.969, 14.565], [10.351, 0.917, 12.87], [6.684, 7.455, 15.058], [4.004, 2.622, 18.238], [0.684, 0.932, 10.025], [5.322, 3.914, 10.958], [3.457, 1.497, 5.375], [0.516, 10.062, 21.553], [4.02, 2.288, 21.761], [1.987, 8.758, 19.775], [0.117, 6.512, 15.721], [5.84, 3.994, 19.606], [7.519, 0.815, 23.142], [2.03, 5.904, 19.129], [7.515, 10.061, 21.555], [2.353, 7.919, 16.54], [7.248, 6.487, 18.206], [2.271, 3.534, 20.007], [5.767, 7.222, 23.573], [7.777, 5.045, 19.451], [4.018, 0.814, 23.14], [6.008, 2.661, 17.866], [7.565, 10.201, 19.498], [4.223, 8.412, 12.483], [2.267, 8.653, 22.038], [9.268, 3.406, 22.057], [9.266, 4.78, 23.527], [2.269, 1.965, 23.577], [0.35, 9.909, 19.206], [5.768, 8.652, 22.037], [9.254, 2.452, 17.928], [1.752, 1.873, 16.94], [3.83, 4.587, 19.21], [5.905, 7.938, 18.187], [3.741, 9.333, 15.973], [2.831, 7.562, 18.424], [7.517, 6.072, 23.152], [4.017, 6.072, 23.151], [3.782, 5.102, 17.266], [9.267, 7.221, 23.573], [5.766, 10.026, 23.504], [9.602, 5.948, 19.066], [2.265, 4.78, 23.526], [5.768, 3.404, 22.058], [10.209, 10.274, 14.001], [7.667, 1.648, 16.771], [4.534, 6.677, 19.071], [0.517, 6.071, 23.15], [7.758, 3.858, 17.847], [4.015, 4.812, 21.572], [0.518, 0.815, 23.141], [9.249, 3.524, 19.91], [7.489, 0.366, 14.146], [0.502, 3.488, 17.826], [0.516, 4.813, 21.571], [5.767, 4.78, 23.526], [7.518, 4.814, 21.571], [6.017, 8.893, 19.953], [0.518, 2.29, 21.762], [9.27, 10.025, 23.506], [2.266, 7.221, 23.571], [10.365, 9.145, 17.332], [4.018, 7.536, 21.756], [0.516, 7.535, 21.754], [9.268, 8.651, 22.038], [9.225, 8.881, 19.942], [1.671, 0.858, 18.681], [2.269, 3.404, 22.057], [9.268, 1.964, 23.579], [7.517, 7.535, 21.755], [7.519, 2.29, 21.763], [4.893, 10.434, 13.126], [3.094, 8.594, 14.102], [0.573, 4.622, 19.483], [5.77, 1.964, 23.58], [2.268, 10.027, 23.506], [3.865, 5.173, 14.58], [6.184, 1.122, 19.117], [4.013, 10.06, 21.553], [5.421, 3.462, 16.03], [2.515, 0.323, 15.984], [3.884, 0.548, 19.462], [1.52, 5.004, 14.345], [7.244, 2.579, 14.687], [2.644, 7.638, 11.445], [8.744, 10.322, 16.014], [3.491, 5.202, 10.63], [9.261, 7.223, 17.273], [9.238, 2.14, 12.711], [5.206, 2.572, 13.623], [9.276, 0.841, 19.083], [5.497, 7.728, 16.165], [0.872, 8.261, 14.811], [5.582, 4.782, 13.221], [6.093, 8.491, 13.827], [4.156, 9.179, 17.982], [7.508, 9.242, 17.755]]}, "notes_on_the_results": {"known_limit": "Where our DFT code holds a lanthanide's 4f shell in the core, it uses pslibrary's PAW files with an added f projector. That projector was set by agreement with VASP, so a repeat in VASP isn't wholly independent. "}, "run_times": ["melt and quench of 2 cells with the learned potential PET-MAD, 64 runs (162 atoms): 2,986 to 5,353 s each on 4 vCPUs (AMD EPYC, Intel Xeon).", "r²SCAN relaxation in our DFT code, 128 runs (162 atoms): 137 to 1,012 s each on 16 vCPUs (AMD EPYC, Intel Xeon).", "HSE06 single point in our DFT code, 4 runs (162 atoms): 480 to 729 s each on 16 vCPUs (AMD EPYC)."]}